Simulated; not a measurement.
{"formula": "Er4Ni13C4", "space_group": "Cmmm", "property": "Bader charges", "method": {"name": "r²SCAN, with Bader's analysis of the density", "program": "our DFT code", "known_error": "In our tests on ten compounds of lanthanides with 4f in the core, our DFT code's charge on the lanthanide was 0.03 to 0.08 e higher than VASP's, and no other element's differed by more."}, "notes": ["Sites are numbered by element in the order of the structure's list, and are given only where an element's atoms differ by 0.05 e or more.", "A Bader charge is not an oxidation state: in a salt it's usually smaller, and in an alloy it also counts how the atoms share the space.", "Our own script averages the atoms' charges, and gives any maximum of the density on a bond between two like atoms of a non-metal or metalloid to those atoms.", "Electrons between the atoms, as in an electride, count as an atom's unless the density has a maximum there.", "The remaining notes are on the crystal's structure and ground state.", "Er is calculated as trivalent, with its 4f electrons held in the core, so their moment and levels are left out. Its PAW file is pslibrary's, regenerated with an added f projector that was set by agreement with VASP."], "structure": {"cell": {"a": 11.588, "b": 11.842, "c": 3.81}, "sites": [["Er", "4g", 0.1523, 0, 0], ["Er", "4i", 0, 0.3128, 0], ["Ni", "2c", 0.5, 0, 0.5], ["Ni", "4e", 0.25, 0.25, 0], ["Ni", "4g", 0.3769, 0, 0], ["Ni", "8q", 0.1073, 0.1774, 0.5], ["Ni", "8q", 0.1825, 0.392, 0.5], ["C", "4f", 0.25, 0.25, 0.5], ["C", "4j", 0, 0.0573, 0.5]], "relaxed_in": "r²SCAN", "starting_structure": "a calculated one from the Materials Project"}, "values": {"mean_charges_e": {"Er": 1.64, "Ni": -0.2, "C": -0.98}, "charges_of_unlike_sites_e": {"Er1": 1.7, "Er2": 1.57, "Ni1": -0.36, "Ni2": 0.03, "Ni3": -0.46, "Ni4": -0.16, "Ni5": -0.19, "C1": -1.08, "C2": -0.88}, "mean_basin_volumes_Å3": {"Er": 14.4, "Ni": 12.8, "C": 9.3}}, "ground_state": {"method": "r²SCAN", "program": "our DFT code", "energy_above_hull_meV_per_atom": 0, "magnetic_order_without_4f_moments": "none"}, "run_times": {"this_property": ["Our DFT code, r²SCAN single point with Bader charges (21 atoms, 324 k-points): 59 s on 16 vCPUs (AMD EPYC)."]}}